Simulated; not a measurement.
{"material": "Al0.75Sc0.25N with Y on 4.17% of the cation sites, stress-free", "wanted": "its permittivity, stiffness and piezoelectric constants", "series": ["Wurtzites with 2 Y on cation sites, in a cell of 48 formula units, stress-free: the host changes", "Al0.75Sc0.25N with 2 X on cation sites, in a cell of 48 formula units, stress-free: the element X changes", "Al0.75Sc0.25N with n Y on cation sites, in a cell of 48 formula units, stress-free: the number n changes"], "method": "Plane-wave PAW DFT in our DFT code, at 0 K, in a neutral periodic cell of 48 formula units, Al34Sc12Y2N48, with a smooth cutoff centred at 570 eV (510 in HSE06). Structures were searched with the learned potential PET-MAD, and relaxed on the forces of r²SCAN+rVV10. The cations are in one fixed quasi-random arrangement. The cell's a and c are relaxed, and it keeps its hexagonal shape. Values in r²SCAN, PBEsol, LDA and HSE06 are each relaxed again in that functional, on its own lattice. Gaps are between the last filled and the first empty level on four k-points that include Γ, after a search for lower electronic states. Optical permittivities and Born charges are by perturbation theory, on k-points that our DFT code refines. The ions' harmonic response, the stiffness and the Berry phases are by finite differences on the k-point (¼, ¼, ¼), and in HSE06 on those four points.", "definitions": "Permittivities are relative and at fixed strain, stiffnesses are at fixed field, and piezoelectric constants are the proper ones. All are those of one domain, with no part from moving walls, hopping defects or a change of phase. Axis 3 is c, from a cation to the anion that it bonds along c, and the tensors are averaged about it. d33f = e33/C33 and e31f = e31 − e33·C13/C33 are a clamped film's, kt² = e33²/(e33² + ε₀·ε33·C33), and the sound speed is the longitudinal one at open circuit. The effective polar frequency is that at which one vibration with all the Born charges' strength would give the ions' part of the permittivity. The shifts are means along axis 3, for a field or a strain along it, and linearity is tested only there. Coordinations are Hoppe's effective ones.", "known_errors": ["Mean errors of r²SCAN+rVV10 against measurements at room temperature, with marks that were set beforehand: undoped wurtzites' stiffness, 5% on 15 values (mark 10%); undoped wurtzites' piezoelectric constants, 17% on 6 values (mark 20%); undoped wurtzites' static permittivity, 8% on 5 values (mark 15%); AlScN's stiffness, 5% on 14 values (mark 10%) and 8% on 6 changes with doping (mark 50%); AlScN's piezoelectric constants e, 10% on 11 values (mark 20%) and 22% on 2 changes with doping (mark 50%); AlScN's piezoelectric constants d, 13% on 7 values (mark 30%); d33 in wurtzite alloys other than AlScN, 57% on 4 values (mark 30%), which misses; their gain in d33, 37% on 6 changes with doping (mark 50%); AlN alloys' coupling, 36% on 7 values (mark 30%) and 65% on 2 changes with doping (mark 50%), which misses; AlN alloys' sound speed, 6% on 5 values (mark 7%) and 20% on 3 changes with doping (mark 50%); AlN alloys' static permittivity, 19% on 8 values (mark 20%); wurtzites' optical permittivity, 12% on 11 values (mark 10%) and 37% on 5 changes with doping (mark 50%), which misses.", "For AlN and its alloys alone, the sizes were off by these amounts: static permittivity −35 to +15% (9 values); constants e −13 to +24% (14 values); constants d −22 to +28% (9 values); coupling −4 to +94% (7 values); stiffness −16 to +14% (19 values); optical permittivity −6 to −3% (3 values).", "Most alloys' measured values are films' or resonators', and laboratories differ by up to about half, so that error may not all be the method's. Strained films, GaN's piezoelectric constants and hosts other than AlN, GaN and ZnO weren't checked against measurements.", "Against denser k-meshes, in three alloys, the semilocal permittivities, stiffnesses and e33 moved by 0.2% at most, and the shears' e by under 2%.", "In 8 polar cells VASP, along our DFT code's patterns of shifts, differed on average by 12.6% in the ions' part of ε33, 1.2% in e33 and 0.3% in C33.", "In 12 nitride alloys, the standard deviation between two or three quasi-random arrangements was 0 to 8% in e33, 1 to 12% in d33f and 0 to 5% in ε33."], "phases": {"wurtzite": {"static_permittivity_33": {"r²SCAN+rVV10": 12.47, "r²SCAN": 12.5, "PBEsol": 13.35, "LDA": 13.12, "HSE06": 12.37}, "static_permittivity_11": {"r²SCAN+rVV10": 9.4, "r²SCAN": 9.44, "PBEsol": 9.95, "LDA": 9.76, "HSE06": 9.21}, "optical_permittivity_33": {"r²SCAN+rVV10": 5.1, "r²SCAN": 5.08, "PBEsol": 5.59, "LDA": 5.53, "HSE06": 4.87}, "optical_permittivity_11": {"r²SCAN+rVV10": 4.92, "r²SCAN": 4.9, "PBEsol": 5.35, "LDA": 5.3, "HSE06": 4.7}, "e33_C_per_m2": {"r²SCAN+rVV10": 2.24, "r²SCAN": 2.17, "PBEsol": 2.38, "LDA": 2.5, "HSE06": 2.27}, "e31_C_per_m2": {"r²SCAN+rVV10": -0.72, "r²SCAN": -0.7, "PBEsol": -0.75, "LDA": -0.79, "HSE06": -0.72}, "e15_C_per_m2": {"r²SCAN+rVV10": -0.3, "r²SCAN": -0.28, "PBEsol": -0.3, "LDA": -0.32, "HSE06": -0.29}, "d33_pm_per_V": {"r²SCAN+rVV10": 15.7, "r²SCAN": 14.8, "PBEsol": 19.8, "LDA": 20.7, "HSE06": 16.1}, "d31_pm_per_V": {"r²SCAN+rVV10": -6.0, "r²SCAN": -5.6, "PBEsol": -7.4, "LDA": -7.7, "HSE06": -6.0}, "d15_pm_per_V": {"r²SCAN+rVV10": -3.0, "r²SCAN": -2.8, "PBEsol": -3.2, "LDA": -3.3, "HSE06": -2.8}, "d33f_pm_per_V": {"r²SCAN+rVV10": 9.32, "r²SCAN": 8.96, "PBEsol": 11.03, "LDA": 11.24, "HSE06": 9.57}, "e31f_C_per_m2": {"r²SCAN+rVV10": -1.92, "r²SCAN": -1.82, "PBEsol": -2.15, "LDA": -2.31, "HSE06": -1.95}, "thickness_coupling_kt2_percent": {"r²SCAN+rVV10": 15.9, "r²SCAN": 14.9, "PBEsol": 18.2, "LDA": 19.5, "HSE06": 16.5}, "C33_GPa": {"r²SCAN+rVV10": 240, "r²SCAN": 242, "PBEsol": 216, "LDA": 222, "HSE06": 237}, "C11_GPa": {"r²SCAN+rVV10": 314, "r²SCAN": 313, "PBEsol": 296, "LDA": 310, "HSE06": 316}, "C12_GPa": {"r²SCAN+rVV10": 147, "r²SCAN": 144, "PBEsol": 144, "LDA": 154, "HSE06": 146}, "C13_GPa": {"r²SCAN+rVV10": 129, "r²SCAN": 126, "PBEsol": 127, "LDA": 135, "HSE06": 129}, "C44_GPa": {"r²SCAN+rVV10": 100, "r²SCAN": 100, "PBEsol": 94, "LDA": 98, "HSE06": 102}, "sound_speed_along_c_km_per_s": {"r²SCAN+rVV10": 9.07, "r²SCAN": 9.07, "PBEsol": 8.71, "LDA": 8.81, "HSE06": 9.05}, "gap_eV": {"r²SCAN+rVV10": 3.78, "r²SCAN": 3.81, "PBEsol": 3.32, "LDA": 3.29, "HSE06": 4.71}, "lattice_constants_A": {"r²SCAN+rVV10": [3.249, 5.025], "r²SCAN": [3.252, 5.038], "PBEsol": [3.255, 5.012], "LDA": [3.231, 4.962], "HSE06": [3.251, 5.021]}, "what_explains_them_in_r²SCAN+rVV10": {"c_over_a": 1.546, "mean_u": 0.3923, "least_and_most_buckling_of_a_column_A": [0.26, 0.64], "volume_per_cation_site_A3": 22.97, "density_g_per_cm3": 3.474, "by_element": {"Al": {"coordination": 4.0, "bond_A": 1.905, "bader_charge_e": 2.49, "born_charge_11_33_e": [2.62, 2.72], "shift_against_N_pm_per_MV_per_cm": 0.26, "shift_against_N_pm_per_percent_of_strain": 0.98}, "Sc": {"coordination": 4.0, "bond_A": 2.08, "bader_charge_e": 1.88, "born_charge_11_33_e": [3.0, 3.27], "shift_against_N_pm_per_MV_per_cm": 0.46, "shift_against_N_pm_per_percent_of_strain": 2.2}, "Y": {"coordination": 4.0, "bond_A": 2.201, "bader_charge_e": 1.97, "born_charge_11_33_e": [3.29, 3.37], "shift_against_N_pm_per_MV_per_cm": 0.41, "shift_against_N_pm_per_percent_of_strain": 2.15}, "N": {"coordination": 3.7, "bond_A": 1.938, "bader_charge_e": -2.32, "born_charge_11_33_e": [-2.74, -2.88]}}, "largest_shear_stress_that_the_held_shape_leaves_GPa": 0.4, "effective_polar_frequency_11_33_per_cm": [609, 499], "ions'_part_of_the_permittivity_33": {"linear": 7.37, "between fields of ±1 MV/cm": 7.35}, "with_the_ions_clamped": {"e33_C_per_m2": -0.5, "C33_GPa": 377}, "ions'_part_of_e33_C_per_m2": {"linear": 2.75, "between strains of ±0.5%": 2.75}}}}, "changes": {"from": "AlN with Sc on 25% of the cation sites, stress-free", "the wurtzite phase's static permittivity along c": {"r²SCAN+rVV10": 0.5, "r²SCAN": 0.52, "PBEsol": 0.55, "LDA": 0.54, "HSE06": 0.51, "methods_agree_on_the_sign": "yes"}, "the wurtzite phase's e33, in C/m²": {"r²SCAN+rVV10": -0.01, "r²SCAN": 0.0, "PBEsol": 0.02, "LDA": 0.01, "HSE06": 0.0, "methods_agree_on_the_sign": "too close to tell"}, "the wurtzite phase's d33 with its plane clamped, in pm/V": {"r²SCAN+rVV10": 0.26, "r²SCAN": 0.3, "PBEsol": 0.48, "LDA": 0.4, "HSE06": 0.37, "methods_agree_on_the_sign": "yes"}, "the wurtzite phase's thickness coupling kt², in %": {"r²SCAN+rVV10": -0.2, "r²SCAN": -0.1, "PBEsol": 0.2, "LDA": 0.0, "HSE06": -0.1, "methods_agree_on_the_sign": "no"}, "the wurtzite phase's C33, in GPa": {"r²SCAN+rVV10": -8, "r²SCAN": -9, "PBEsol": -8, "LDA": -8, "HSE06": -9, "methods_agree_on_the_sign": "yes"}}, "r²SCAN+rVV10_structure_of_the_wurtzite_phase": {"cell_A": [[9.748, 0.0, 0.0], [0.0, 11.256, 0.0], [0.0, 0.0, 10.049]], "fractional_positions": {"Al": "0.9986 0.0043 0.0011; 0.1620 0.2507 0.0016; 0.0012 0.1616 0.2512; 0.1637 0.4050 0.2498; 0.9950 0.9996 0.5015; 0.1528 0.2532 0.5021; 0.9965 0.1602 0.7517; 0.1625 0.4158 0.7545; 0.9998 0.4937 0.0019; 0.1616 0.9244 0.2556; 0.0000 0.5003 0.5084; 0.1586 0.7547 0.5155; 0.9947 0.6679 0.7517; 0.1622 0.9232 0.7486; 0.3321 0.1747 0.2633; 0.5019 0.4107 0.2559; 0.5106 0.2495 0.5000; 0.3327 0.4955 0.0086; 0.5018 0.7493 0.9964; 0.5062 0.9232 0.2572; 0.5098 0.7536 0.5061; 0.5016 0.9148 0.7468; 0.8358 0.2447 0.0070; 0.6663 0.1613 0.2579; 0.6728 0.9969 0.5046; 0.8346 0.2399 0.4998; 0.6741 0.1556 0.7464; 0.6644 0.5036 0.0059; 0.8331 0.7524 0.9944; 0.8326 0.9252 0.2537; 0.6700 0.5052 0.5017; 0.8329 0.7519 0.5101; 0.6701 0.6755 0.7542; 0.8402 0.9161 0.7485", "Sc": "0.1642 0.7550 0.9783; 0.3307 0.0026 0.0071; 0.5044 0.2525 0.0005; 0.3329 0.9968 0.4828; 0.3287 0.1679 0.7334; 0.5001 0.4178 0.7444; 0.3363 0.6748 0.2434; 0.3283 0.4952 0.4845; 0.3372 0.6648 0.7392; 0.6726 0.9941 0.9932; 0.8319 0.4078 0.2454; 0.6643 0.6757 0.2431", "Y": "0.0025 0.6720 0.2465; 0.8333 0.4090 0.7444", "N": "0.9996 0.0020 0.1927; 0.1658 0.2434 0.1941; 0.9994 0.1616 0.4399; 0.1455 0.4099 0.4367; 0.0008 0.0002 0.6900; 0.1427 0.2570 0.6907; 0.9983 0.1688 0.9441; 0.1662 0.4153 0.9458; 0.0117 0.4852 0.1865; 0.1780 0.7746 0.1815; 0.9982 0.6667 0.4678; 0.1468 0.9099 0.4431; 0.0174 0.5108 0.6955; 0.1537 0.7591 0.7095; 0.9847 0.6553 0.9460; 0.1560 0.9331 0.9346; 0.3339 0.0079 0.2279; 0.5018 0.2461 0.2104; 0.3301 0.1859 0.4568; 0.5177 0.4119 0.4462; 0.3331 0.9870 0.6923; 0.5194 0.2410 0.6894; 0.3232 0.1757 0.9417; 0.5005 0.4285 0.9514; 0.3317 0.4846 0.2057; 0.4989 0.7711 0.1835; 0.3321 0.6836 0.4625; 0.5189 0.9113 0.4440; 0.3192 0.4882 0.6879; 0.5153 0.7570 0.6927; 0.3447 0.6566 0.9537; 0.4961 0.9065 0.9342; 0.6663 0.0032 0.2018; 0.8324 0.2300 0.1954; 0.6690 0.1605 0.4458; 0.8339 0.4134 0.4660; 0.6698 0.9930 0.6974; 0.8348 0.2211 0.6836; 0.6811 0.1692 0.9345; 0.8296 0.4124 0.9716; 0.6531 0.4976 0.1932; 0.8265 0.7732 0.1800; 0.6715 0.6691 0.4501; 0.8345 0.9156 0.4460; 0.6597 0.5218 0.6881; 0.8342 0.7531 0.6990; 0.6685 0.6683 0.9478; 0.8512 0.9114 0.9353"}}, "run_times": ["one phase's search with PET-MAD, and its r²SCAN+rVV10 relaxations in our DFT code, 2 runs (96 atoms): 116 to 250 s each on 8 vCPUs (AMD EPYC).", "r²SCAN+rVV10 relaxations and responses to fields and strains, for 1 phase, in our DFT code (96 atoms): 783 s on 16 vCPUs (AMD EPYC).", "the phases relaxed again in r²SCAN, in our DFT code, with steps from PET-MAD (96 atoms): 40 s on 8 vCPUs (AMD EPYC).", "r²SCAN relaxations and responses to fields and strains, for 1 phase, in our DFT code (96 atoms): 347 s on 16 vCPUs (AMD EPYC).", "the phases relaxed again in PBEsol, in our DFT code, with steps from PET-MAD (96 atoms): 36 s on 8 vCPUs (AMD EPYC).", "PBEsol relaxations and responses to fields and strains, for 1 phase, in our DFT code (96 atoms): 245 s on 16 vCPUs (AMD EPYC).", "the phases relaxed again in LDA, in our DFT code, with steps from PET-MAD (96 atoms): 49 s on 8 vCPUs (AMD EPYC).", "LDA relaxations and responses to fields and strains, for 1 phase, in our DFT code (96 atoms): 297 s on 16 vCPUs (AMD EPYC).", "HSE06 relaxations and responses to fields and strains, for 1 phase, in our DFT code (96 atoms): 137 s on one H200."]}